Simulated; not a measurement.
{"formula": "Ti3FeB7", "space_group": "Cmcm", "property": "electric field gradients and quadrupole couplings", "method": {"name": "r²SCAN", "program": "dft", "known_error": "In our tests on 74 crystals, 83 quadrupole couplings of various elements lay typically 10% from the measured ones, and within 25% four times in five, though small ones can be far off."}, "notes": ["The gradients are for atoms at rest. Vzz is the tensor's principal value of largest size. A coupling is the size of eQVzz/h, for the isotope's tabulated quadrupole moment Q (Stone, IAEA, INDC(NDS)-0833, 2021). A site's number counts its element's sites in the structure's order.", "The remaining notes are on the crystal's structure and ground state.", "r²SCAN puts the magnetic metals Cr, Fe and Co too low in energy beside many of their compounds, so one that has been made can seem unstable, most of all where that element is among its competing phases."], "caution": "Some of these results are doubtful; see the notes after them.", "values": {"sites": {"Ti1": {"Vzz_1e21_V_per_m2": 1.14, "asymmetry": 0.23, "isotope": "49Ti", "quadrupole_coupling_size_MHz": 6.79, "highest_NQR_line_MHz": 1.45}, "Ti2": {"Vzz_1e21_V_per_m2": -1.12, "asymmetry": 0.5, "isotope": "49Ti", "quadrupole_coupling_size_MHz": 6.71, "highest_NQR_line_MHz": 1.4}, "Fe": {"Vzz_1e21_V_per_m2": -1.75, "asymmetry": 0.71}, "B1": {"Vzz_1e21_V_per_m2": -0.41, "asymmetry": 0.91, "Vzz_axis": "along c", "isotope": "11B", "quadrupole_coupling_size_MHz": 0.398, "highest_NQR_line_MHz": 0.225}, "B2": {"Vzz_1e21_V_per_m2": 0.48, "asymmetry": 0.9, "Vzz_axis": "at 79° to its shortest bond (to B)", "isotope": "11B", "quadrupole_coupling_size_MHz": 0.472, "highest_NQR_line_MHz": 0.266}, "B3": {"Vzz_1e21_V_per_m2": -0.48, "asymmetry": 0.78, "Vzz_axis": "towards a neighbouring B", "isotope": "11B", "quadrupole_coupling_size_MHz": 0.469, "highest_NQR_line_MHz": 0.257}, "B4": {"Vzz_1e21_V_per_m2": -0.4, "asymmetry": 0.02, "Vzz_axis": "towards a neighbouring B", "isotope": "11B", "quadrupole_coupling_size_MHz": 0.389, "highest_NQR_line_MHz": 0.194}}}, "structure": {"cell": {"a": 3.088, "b": 14.058, "c": 8.671}, "sites": [["Ti", "4c", 0, 0.2477, 0.25], ["Ti", "8f", 0, 0.1068, 0.5515], ["Fe", "4c", 0, 0.0476, 0.25], ["B", "4c", 0, 0.4338, 0.25], ["B", "8f", 0, 0.2722, 0.5325], ["B", "8f", 0, 0.3678, 0.6513], ["B", "8f", 0, 0.486, 0.5943]], "relaxed_in": "r²SCAN", "starting_structure": "a calculated one from the Alexandria database"}, "ground_state": {"method": "r²SCAN", "program": "dft", "energy_above_hull_meV_per_atom": 122, "magnetic_order": "none"}, "notes_on_the_results": {"notes": ["By Löwdin's projections, B1's p orbital along the axis of Vzz holds 0.87 electrons, and the two across it 0.91 each on average; B2's p orbital along the axis of Vzz holds 0.92 electrons, and the two across it 0.88 each on average; B3's p orbital along the axis of Vzz holds 0.89 electrons, and the two across it 0.89 each on average. These counts move charge from anions to cations, so they compare only between sites with like neighbours, and to about 0.03 electron. In our tests an imbalance of under 0.2 electron followed the gradient poorly.", "At Ti1, Ti2 and Fe, a coarser mesh of k-points may change the gradient by up to a quarter, or by 0.04 × 10²¹ V/m² where it is small.", "Where the asymmetry is near 1, Vzz's sign and axis say little."]}, "run_times": {"this_property": ["r²SCAN single point with electric field gradients, 2 runs (22 atoms): 11 s (1,000 k-points) and 25 s (540 k-points) on 16 vCPUs.", "r²SCAN single point (22 atoms, 540 k-points): 41 s on 16 vCPUs (Intel Xeon).", "Together these used 21 vCPU-minutes."]}}